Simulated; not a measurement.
{"material": "amorphous SiO₂/largely crystalline HfO₂ with an oxide layer of 75% Po and 25% La", "family": "dipole layers between amorphous silica and largely crystalline hafnia", "design": {"dopant": "La", "codopant": "Po", "share": 75}, "added_cations_1e14_per_cm2": {"La": 1.81, "Po": 5.44}, "method": "Learned potentials made this structure. NEP89 quenched the two films, and PET-MAD relaxed them, and then, with every mass set to 25 u, melted the middle of the stack at 5000 K, held it at 3200 K for 4.5 ps, cooled it to 1400 K in 9 ps and then to 100 K, and relaxed it. r²SCAN at 500 eV (PAW, Γ point, dipole correction) then relaxed it for up to 12 steps, towards 0.12 eV/Å. Atoms tagged 0 stayed where the potentials put them, and those tagged 2 moved as one body. The undoped stacks' and crystalline oxides' values were calculated beforehand in the DFT code, with the same PAW files. A threshold shift is the vacuum step of a blank, which is the same stack with a layer of HfO₂, less this stack's.", "check_against_measurements": "This method missed its check: for six elements, differences between mean shifts were 0.32 V off, where 0.25 was allowed and predicting no change gives 0.44. That supports a large change's direction, and not its size. The other quantities are unchecked. No measured shift was compared for Po.", "limits": "There is no silicon channel, gate metal or fixed charge, and the layer was put at the interface by hand. The potentials have no explicit long-range electrostatics. PET-MAD's energies favour large dipoles more than r²SCAN's do, so it probably exaggerates differences between layers. The slab's free faces can set its gap. The melt's height is fixed by an assumed volume for each oxide, which the added thickness mostly repeats.", "note": "This is one small glass. Its step scatters from glass to glass by 0.6 to 1.2 V, depending on the layer, so only the mean of many is a prediction. A state's shares are as the DFT code divides it among the atoms, and another division would give other shares.", "zero_of_the_shifts": "The blank only adds HfO₂ to HfO₂, which should shift nothing, yet its vacuum step lies 0.26 ± 0.05 V from that of the stack with no layer, for an unknown cause. So the zero of these shifts is unsure by about that much, and those from the blank were mostly more negative than the measured ones.", "threshold_shift_of_all_cells_V": {"mean": -0.697, "standard_error": 0.066, "cells": 127, "mean_from_the_stack_with_no_layer": -0.438}, "r2SCAN": {"vacuum_step_hafnia_less_silica_eV": -1.547, "slab_gap_eV": 3.278, "highest_filled_state_shares": {"Si": 0.01, "O": 0.84, "Hf": 0.02, "Po": 0.12, "La": 0.0}, "lowest_empty_state_shares": {"Si": 0.01, "O": 0.49, "Hf": 0.02, "Po": 0.47, "La": 0.01}, "threshold_shift_V": 0.038, "largest_force_left_eV_per_angstrom": 0.85, "dopants": {"La": {"effective_coordination_number": 5.43, "oxygen_bond_angstrom": 2.412, "share_of_its_oxygens_on_Si": 0.17, "share_of_its_oxygens_on_Hf": 0.67}, "Po": {"effective_coordination_number": 4.21, "oxygen_bond_angstrom": 2.123, "share_of_its_oxygens_on_Si": 0.43, "share_of_its_oxygens_on_Hf": 0.48}}, "Si_O_Si_bridges": 43, "oxygens_on_one_Si": 11, "O_O_bonds": 0}, "structure_from_the_learned_potentials": {"cell_angstrom": [10.5, 10.5, 30.0], "elements": "Si O O O O O O Si O Si O O Si O Si Si O O O O O O O Si O Si Si Si O Si O O Si O Si O O O Si Si O O O O O O Si Si O O O O O O Si Si O O O O O Si Si O O O O Si O Si O Si O Hf Hf O Hf Hf Hf O O Hf Hf O O Hf Hf O Hf O O O O O O O Hf O Hf Hf O O O Hf O O O O O O Hf O O Hf O O O Hf O O O Hf O O O Hf O Hf O O O O O O O Hf Hf O Hf Hf O O O O Po O O O O O Po Po O O O Po La O La O Po O O O O O Po", "tags": "00010101010100010110011010101001110000010110100111100011001011001011111012222121222122121121212221111221221122111111122222211221112121211221211111111111111111111111111", "positions_angstrom": [[4.192, 7.309, 6.505], [10.113, 2.678, 7.181], [5.676, 0.878, 5.383], [5.882, 2.834, 11.501], [7.445, 2.252, 6.889], [3.803, 7.468, 13.421], [2.158, 2.069, 6.66], [6.848, 10.162, 13.936], [2.629, 6.923, 6.278], [3.039, 3.775, 13.611], [1.363, 6.406, 8.606], [9.613, 10.36, 11.037], [7.486, 5.762, 8.84], [6.693, 7.176, 8.726], [5.198, 10.013, 6.202], [8.453, 0.259, 10.0], [8.448, 8.192, 6.639], [7.467, 5.33, 10.411], [8.284, 6.841, 12.408], [10.499, 6.681, 6.238], [5.989, 3.708, 5.515], [2.546, 7.012, 11.178], [10.463, 7.095, 10.898], [3.377, 1.341, 7.455], [10.477, 7.6, 13.631], [1.363, 6.176, 6.978], [0.768, 10.209, 10.989], [5.959, 2.256, 6.265], [3.924, 2.437, 13.262], [1.162, 3.162, 7.341], [6.44, 9.789, 7.223], [4.241, 7.787, 16.513], [1.368, 7.35, 10.085], [1.402, 9.937, 12.425], [8.837, 1.728, 7.486], [5.156, 6.067, 6.146], [8.263, 9.516, 9.042], [6.666, 4.734, 7.885], [5.213, 7.354, 9.343], [0.022, 4.032, 13.591], [4.788, 8.552, 5.599], [3.324, 2.79, 10.813], [4.676, 6.236, 10.359], [4.737, 2.256, 7.366], [5.32, 8.778, 10.222], [1.644, 3.34, 8.897], [6.424, 5.077, 6.291], [4.465, 2.138, 11.765], [4.535, 0.515, 11.51], [3.497, 4.995, 12.647], [1.482, 3.388, 13.331], [8.926, 6.031, 8.156], [8.643, 1.626, 9.093], [3.774, 10.405, 6.871], [3.982, 6.401, 11.949], [7.158, 5.727, 11.992], [4.245, 7.67, 8.103], [7.83, 5.786, 5.791], [1.252, 9.02, 9.917], [1.404, 4.589, 6.655], [7.457, 4.427, 12.932], [9.911, 6.668, 12.354], [8.938, 6.659, 6.646], [8.978, 0.225, 6.874], [9.57, 3.171, 19.59], [2.813, 1.052, 8.953], [5.73, 6.34, 12.482], [2.169, 2.171, 9.897], [1.051, 1.294, 10.635], [5.739, 9.961, 11.213], [7.329, 7.124, 17.366], [8.029, 9.513, 7.431], [0.597, 5.115, 18.86], [9.59, 1.481, 24.19], [4.342, 9.314, 23.089], [0.844, 7.875, 24.614], [6.091, 1.479, 24.191], [7.609, 8.196, 19.028], [9.59, 6.73, 24.189], [2.599, 9.483, 18.737], [2.592, 8.198, 22.797], [7.84, 9.317, 23.092], [2.592, 6.727, 24.186], [4.439, 4.542, 20.881], [0.838, 5.435, 24.556], [0.841, 4.064, 23.088], [1.012, 2.961, 19.062], [7.836, 5.437, 24.563], [2.622, 0.357, 20.323], [0.994, 9.533, 20.824], [7.842, 2.629, 24.616], [2.846, 4.138, 18.99], [6.092, 2.95, 22.801], [1.105, 1.612, 20.578], [7.842, 7.879, 24.617], [4.341, 7.876, 24.615], [7.84, 4.067, 23.09], [6.913, 1.308, 13.757], [9.612, 5.061, 20.413], [6.285, 5.552, 20.495], [6.131, 4.545, 18.743], [2.591, 2.947, 22.795], [4.339, 2.626, 24.615], [2.346, 5.53, 20.409], [7.836, 0.188, 24.565], [9.579, 0.228, 22.605], [7.812, 2.66, 16.765], [4.267, 9.492, 20.89], [0.844, 2.626, 24.614], [2.587, 0.223, 22.604], [4.534, 3.047, 19.26], [5.911, 9.593, 18.624], [5.625, 7.265, 19.657], [7.238, 5.107, 17.098], [8.316, 0.031, 17.041], [1.036, 3.107, 16.929], [0.224, 9.903, 15.511], [0.842, 9.314, 23.088], [9.59, 8.202, 22.801], [6.086, 0.227, 22.605], [0.838, 0.185, 24.558], [4.341, 4.065, 23.088], [2.588, 5.473, 22.603], [9.492, 8.881, 19.031], [7.78, 4.268, 21.058], [6.092, 6.728, 24.19], [6.085, 5.476, 22.603], [5.853, 0.147, 20.485], [6.458, 1.624, 19.155], [6.051, 5.457, 15.576], [4.342, 0.185, 24.56], [0.063, 1.14, 18.164], [6.092, 8.2, 22.801], [4.855, 2.725, 17.231], [9.579, 5.477, 22.604], [0.901, 8.211, 19.232], [2.964, 2.416, 16.506], [9.591, 2.952, 22.801], [2.591, 1.478, 24.188], [4.234, 8.258, 18.47], [4.341, 5.434, 24.559], [0.943, 4.173, 21.041], [9.206, 5.135, 17.115], [8.139, 6.526, 20.013], [9.46, 8.363, 15.347], [2.867, 1.727, 18.601], [3.159, 3.964, 15.211], [8.372, 9.65, 14.118], [10.399, 5.008, 14.859], [0.648, 6.784, 20.618], [5.45, 7.347, 14.853], [7.805, 2.527, 12.334], [2.822, 0.804, 15.547], [7.59, 9.602, 20.83], [5.871, 9.79, 15.165], [6.438, 1.12, 17.101], [2.382, 9.499, 14.291], [2.805, 7.004, 19.141], [9.487, 0.68, 20.228], [0.461, 7.552, 17.095], [0.7, 5.426, 16.741], [7.024, 0.396, 10.765], [6.217, 9.372, 12.647], [4.356, 1.599, 20.682], [9.471, 2.787, 13.712], [10.231, 5.072, 12.372], [9.719, 1.437, 16.367]]}, "structure_after_r2SCAN": {"cell_angstrom": [10.5, 10.5, 30.0], "elements": "Si O O O O O O Si O Si O O Si O Si Si O O O O O O O Si O Si Si Si O Si O O Si O Si O O O Si Si O O O O O O Si Si O O O O O O Si Si O O O O O Si Si O O O O Si O Si O Si O Hf Hf O Hf Hf Hf O O Hf Hf O O Hf Hf O Hf O O O O O O O Hf O Hf Hf O O O Hf O O O O O O Hf O O Hf O O O Hf O O O Hf O O O Hf O Hf O O O O O O O Hf Hf O Hf Hf O O O O Po O O O O O Po Po O O O Po La O La O Po O O O O O Po", "tags": "00010101010100010110011010101001110000010110100111100011001011001011111012222121222122121121212221111221221122111111122222211221112121211221211111111111111111111111111", "positions_angstrom": [[4.192, 7.309, 6.505], [10.113, 2.678, 7.181], [5.676, 0.878, 5.383], [5.779, 2.848, 11.331], [7.445, 2.252, 6.889], [3.895, 7.528, 13.182], [2.158, 2.069, 6.66], [6.978, 10.132, 13.74], [2.629, 6.923, 6.278], [2.974, 3.819, 13.421], [1.363, 6.406, 8.606], [9.507, 10.371, 11.072], [7.486, 5.762, 8.84], [6.693, 7.176, 8.726], [5.198, 10.013, 6.202], [8.407, 0.26, 9.978], [8.448, 8.192, 6.639], [7.497, 5.282, 10.394], [8.337, 6.705, 12.458], [10.499, 6.681, 6.238], [5.989, 3.708, 5.515], [2.518, 7.078, 11.069], [10.409, 7.124, 10.798], [3.377, 1.341, 7.455], [10.602, 7.317, 13.526], [1.363, 6.176, 6.978], [0.663, 10.19, 10.945], [5.959, 2.256, 6.265], [4.018, 2.555, 13.277], [1.162, 3.162, 7.341], [6.44, 9.789, 7.223], [4.032, 7.73, 16.056], [1.324, 7.393, 10.008], [1.294, 9.842, 12.355], [8.837, 1.728, 7.486], [5.156, 6.067, 6.146], [8.263, 9.516, 9.042], [6.666, 4.734, 7.885], [5.213, 7.354, 9.343], [-0.009, 3.772, 13.094], [4.788, 8.552, 5.599], [3.22, 2.71, 10.875], [4.661, 6.212, 10.306], [4.737, 2.256, 7.366], [5.253, 8.78, 10.192], [1.644, 3.34, 8.897], [6.424, 5.077, 6.291], [4.431, 2.113, 11.761], [4.535, 0.477, 11.605], [3.419, 5.063, 12.522], [1.512, 3.274, 12.939], [8.926, 6.031, 8.156], [8.643, 1.626, 9.093], [3.774, 10.405, 6.871], [3.945, 6.447, 11.839], [7.177, 5.637, 11.979], [4.245, 7.67, 8.103], [7.83, 5.786, 5.791], [1.142, 9.052, 9.819], [1.404, 4.589, 6.655], [7.466, 4.296, 12.869], [9.946, 6.507, 12.203], [8.938, 6.659, 6.646], [8.978, 0.225, 6.874], [9.331, 2.886, 18.885], [2.813, 1.052, 8.953], [5.767, 6.27, 12.406], [2.109, 2.138, 9.888], [0.948, 1.261, 10.553], [5.717, 9.95, 11.165], [6.984, 7.2, 16.533], [8.029, 9.513, 7.431], [0.387, 4.829, 18.263], [9.355, 1.172, 23.547], [4.107, 9.005, 22.446], [0.608, 7.566, 23.97], [5.856, 1.17, 23.547], [7.347, 7.978, 18.366], [9.355, 6.421, 23.546], [2.33, 9.254, 18.145], [2.357, 7.888, 22.153], [7.605, 9.008, 22.449], [2.356, 6.418, 23.543], [4.215, 4.278, 20.252], [0.603, 5.125, 23.912], [0.606, 3.754, 22.444], [0.804, 2.672, 18.521], [7.601, 5.128, 23.919], [2.351, 0.105, 19.744], [0.714, 9.252, 20.2], [7.607, 2.32, 23.973], [2.618, 3.872, 18.358], [5.856, 2.64, 22.158], [0.854, 1.356, 20.058], [7.607, 7.569, 23.974], [4.105, 7.566, 23.972], [7.604, 3.758, 22.447], [7.007, 1.257, 13.457], [9.372, 4.799, 19.765], [6.082, 5.307, 19.87], [5.91, 4.308, 18.142], [2.356, 2.638, 22.152], [4.104, 2.317, 23.972], [2.109, 5.25, 19.787], [7.601, -0.122, 23.922], [9.344, -0.081, 21.962], [7.427, 2.757, 16.102], [4.03, 9.187, 20.201], [0.608, 2.316, 23.971], [2.352, -0.086, 21.961], [4.327, 2.782, 18.739], [5.673, 9.422, 18.033], [5.454, 7.041, 19.07], [7.052, 4.729, 16.505], [8.177, 0.179, 16.931], [0.76, 2.786, 16.371], [0.152, 9.596, 15.471], [0.606, 9.004, 22.445], [9.355, 7.892, 22.158], [5.851, -0.083, 21.962], [0.603, -0.125, 23.914], [4.106, 3.755, 22.445], [2.353, 5.164, 21.96], [9.279, 8.519, 18.228], [7.56, 4.008, 20.417], [5.856, 6.418, 23.546], [5.85, 5.167, 21.96], [5.616, -0.084, 19.87], [6.212, 1.489, 18.687], [5.734, 5.287, 15.155], [4.106, -0.125, 23.917], [0.108, 0.753, 17.658], [5.857, 7.891, 22.158], [4.617, 2.491, 16.707], [9.344, 5.168, 21.961], [0.682, 7.946, 18.64], [2.752, 2.193, 16.029], [9.356, 2.642, 22.158], [2.356, 1.169, 23.544], [4.006, 8.108, 18.046], [4.106, 5.124, 23.916], [0.698, 3.89, 20.407], [8.977, 5.249, 16.571], [7.908, 6.219, 19.219], [9.42, 7.988, 15.19], [2.668, 1.473, 18.059], [2.813, 4.003, 15.018], [8.475, 9.66, 14.133], [10.127, 4.639, 14.393], [0.388, 6.496, 19.993], [5.554, 7.249, 14.702], [7.736, 2.503, 11.999], [2.635, 0.576, 15.085], [7.37, 9.328, 20.156], [5.946, 9.84, 14.94], [6.286, 1.08, 16.557], [2.255, 9.066, 14.15], [2.583, 6.766, 18.596], [9.222, 0.434, 19.565], [0.485, 7.273, 16.455], [0.523, 5.073, 16.178], [6.919, 0.433, 10.612], [6.405, 9.284, 12.474], [4.084, 1.312, 20.142], [9.568, 2.451, 13.087], [10.233, 4.911, 11.945], [9.737, 0.966, 15.866]]}, "run_times": ["melt and quench of 2 cells with the learned potential PET-MAD, 64 runs (167 atoms): 2,121 to 5,614 s each on 4 vCPUs (AMD EPYC, Intel Xeon).", "r²SCAN relaxation, 128 runs (167 atoms): 525 to 2,650 s each on 16 vCPUs (AMD EPYC, Intel Xeon).", "HSE06 single point, 4 runs (167 atoms): 605 to 1,013 s each on 16 vCPUs (AMD EPYC)."]}